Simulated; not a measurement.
{"formula": "BaPbTeSe", "space_group": "P4/mmm", "property": "effective masses", "method": {"name": "r²SCAN+rVV10 without spin–orbit coupling or phonons, as the bare bands' conductivity masses, averaged over each edge's carriers at 300 K", "program": "The DFT code and BoltzTraP2 26.3.1", "known_error": "In our tests on two lead chalcogenides, of whose gaps spin–orbit coupling takes much, masses without it were about four times the measured ones or more."}, "notes": ["A carrier's mass is the harmonic mean over directions.", "The distance to the next band is the least at one k-point, among the states within 0.1 eV of the edge.", "The remaining notes are on the crystal's structure and ground state.", "The ground state's two gaps alone don't show whether spin–orbit coupling has inverted the bands.", "Without spin–orbit coupling, the gap in r²SCAN+rVV10 of a compound of Pb, Bi or Po can be far wider than the real one, as it is in PbTe and Bi₂Te₃.", "With spin–orbit coupling a gap in r²SCAN+rVV10 is usually too narrow, unless the bands are inverted, so it needn't be nearer the real one than the gap without."], "caution": "Some of these results are doubtful; see the notes after them.", "values": {"electron_mass_mₑ": 0.21, "electron_masses_by_direction_mₑ": {"in the ab plane": 0.75, "along c": 0.087}, "electron_density_of_states_mass_mₑ": 0.6, "effective_density_of_conduction_states_at_300_K_per_cm3": 1.2e+19, "conduction_bottom_at": "R", "distance_to_the_next_conduction_band_eV": 0.11, "hole_mass_mₑ": 0.21, "hole_masses_by_direction_mₑ": {"in the ab plane": 0.14, "along c": 3.3}, "hole_density_of_states_mass_mₑ": 0.64, "effective_density_of_valence_states_at_300_K_per_cm3": 1.3e+19, "valence_top_at": "X", "distance_to_the_next_valence_band_eV": 0.57}, "structure": {"cell": {"a": 4.616, "c": 6.693}, "sites": [["Ba", "1a", 0, 0, 0], ["Pb", "1d", 0.5, 0.5, 0.5], ["Te", "1b", 0, 0, 0.5], ["Se", "1c", 0.5, 0.5, 0]], "relaxed_in": "r²SCAN+rVV10", "starting_structure": "a calculated one from the Alexandria database"}, "ground_state": {"method": "r²SCAN+rVV10", "program": "dft", "energy_above_hull_meV_per_atom": 63, "magnetic_order": "none"}, "notes_on_the_results": {"notes": ["Spin–orbit coupling, which is left out, takes much of HSE06's gap, so the real masses may be far from these, and even several times lighter."]}, "run_times": {"this_property": ["r²SCAN+rVV10 single point with band energies, 4 runs (4 atoms, 64 k-points): from 10 s (bands at 50 k-points) to 17 s (bands at 251 k-points) on 4 vCPUs (Intel Xeon), summing to 60 s.", "r²SCAN+rVV10 single point with band energies, 2 runs (4 atoms, 64 k-points, bands at 320 k-points): 6 to 10 s each on 16 vCPUs (Intel Xeon).", "BoltzTraP2, band interpolation and Boltzmann transport (4 atoms, 6 bands, 732 irreducible k-points): 26 s on 4 vCPUs (AMD EPYC).", "Together these used 10 vCPU-minutes."]}}